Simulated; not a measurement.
{"formula": "BiSbO3", "space_group": "R-3", "property": "spin–orbit splittings at the band edges", "method": {"name": "r²SCAN with spin–orbit coupling", "program": "dft", "known_error": "In our tests on 11 semiconductors with no atom heavier than tellurium, r²SCAN's split-off energies were typically 5% under the measured ones (in Carrier and Wei, arXiv:cond-mat/0403409), while its gaps are usually too narrow, and its spin splittings have had only one test against measurement (Sakano et al., arXiv:1205.3005)."}, "notes": ["The bands, and so the gap, were made self-consistent with spin–orbit coupling, with no atom moved.", "The crystal has an inversion, which with time reversal keeps every level twofold, so no band's spins are split.", "Coordinates of k are in the reciprocal axes of the conventional cell.", "The remaining notes are on the crystal's structure and ground state.", "Without spin–orbit coupling, a wide gap in r²SCAN+rVV10 of an oxide of Bi is typically within about 10% of the measured edge of absorption.", "With spin–orbit coupling a gap in r²SCAN+rVV10 is usually too narrow, so it needn't be nearer the real one than the gap without."], "caution": "The crystal's structure or ground state is in some doubt; see the notes after the results.", "values": {"r²SCAN_gap_without_the_coupling_eV": 2.5, "r²SCAN_gap_with_the_coupling_eV": 2.19, "valence_top_at": "Γ", "conduction_bottom_at": "zone-boundary point k = (0, 0, 1.5)", "valence_spin_splitting_meV": 0, "valence_spin_splitting_coefficient_α_eV_Å": 0, "conduction_spin_splitting_meV": 0, "conduction_spin_splitting_coefficient_α_eV_Å": 0}, "structure": {"cell": {"a": 6.346, "c": 13.432}, "sites": [["Bi", "6c", 0, 0, 0.1302], ["Sb", "6c", 0, 0, 0.3578], ["O", "18f", 0.0214, 0.2517, 0.7442]], "relaxed_in": "r²SCAN+rVV10", "starting_structure": "a calculated one from the Materials Project"}, "ground_state": {"method": "r²SCAN+rVV10", "program": "dft", "energy_above_hull_meV_per_atom": 137, "magnetic_order": "none"}, "notes_on_the_results": {"notes": ["Without the coupling, neither edge is a threefold level that lies clear of the other bands, so no split-off energy is given.", "The remaining notes are on the crystal's structure and ground state.", "Another structure of this formula, one built by analogy with a form of SbAsO₃, in space group Pnnm, lies 47 meV per atom below the crystal."]}, "run_times": {"this_property": ["r²SCAN single point, 2 runs (10 atoms): 7 s (4×4×4 k-mesh) and 16 s (7×7×7 k-mesh) on 4 vCPUs (Intel Xeon).", "r²SCAN single point with band energies, 3 runs (10 atoms, 4×4×4 k-mesh): from 9 s (bands at 15 k-points) to 20 s (bands at 81 k-points) on 4 vCPUs (Intel Xeon), summing to 42 s.", "r²SCAN+SOC single point with band energies (10 atoms, 4×4×4 k-mesh, with a search for the band edges over many further k-points): 11 s on 16 vCPUs (Intel Xeon).", "Together these used 7.3 vCPU-minutes."]}}